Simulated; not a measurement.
{"film": "amorphous CaMgSi₂O₆", "guest": "Bi", "method": "Plane-wave PAW DFT in our DFT code, at Γ, in fixed periodic cells with one added atom of the guest. Many starts were proposed by a learned potential, and r²SCAN found every structure here, with a cutoff of 330 eV, coarse grids and a held total spin. Energies are single points at those structures, with a free spin and the program's search for lower electronic states, in r²SCAN, r²SCAN+rVV10 and PBEsol at 570 eV, and in HSE06 and DD-PBE0 at 510 eV. (The cutoffs are smooth, and the program's warnings quote their upper ends, 10% higher.) Another method may prefer another site, spin or path than r²SCAN's. DD-PBE0 is PBE0 with 1/ε∞ of exact exchange, here 0.38. A full shell with a wide gap was tested for a magnetic state only in r²SCAN. There is no spin–orbit coupling, and no thermal or zero-point term. A cell's highest filled and lowest empty Kohn–Sham levels are given where they lie at the guest, shifted for its images, which can put them outside the gap.", "cells": "The film is modelled by 6 periodic cells, with no surface, which were chosen from 8 for a low energy, a wide gap and few dangling bonds. First the learned potential PET-MAD-S 1.6 quenched them from the melt at a median rate of about 70 K/ps, with springs to keep hot anions from pairing. r²SCAN, in an earlier build of our DFT code, then aged each by keeping whichever of over 100 local disturbances lowered it, and r²SCAN+rVV10 relaxed it to zero stress. This record uses 2 of them.", "check_against_measurements": "We found no measured energy of solution or charge level to check these against. Ten ions' bonds in silica, two silicate glasses and As₂Se₃ were a mean of 3.7% from those in X-ray absorption, and mostly too long, which missed our mark of 3%. The measured ions have compensating charges nearby, which these lack, and six are in a glass of another composition.", "known_errors": "Cells scatter by a median 0.14 eV, and in 10 trials another seed's first search moved the stablest energy by a mean of 0.15 eV (each about 6% of a typical one), and at worst by 0.65 eV. In cells four times as large, 9 energies at charge +1 moved by a mean of 0.02 eV (about 1%), 16 at +2 by 0.10 eV (2%), and 10 at higher charges by 0.25 eV (5%), and at worst by 0.53 eV. About a tenth of charged sites have a potential that is centred away from the guest, and can be further off. VASP's r²SCAN, at the same structures, differed from 21 energies of solution by a mean of 0.04 eV (1.5%). A search twice as hard found a site over 0.1 eV lower for 16 of 81 charges, and ended that much higher for 3. Real films have rarer and deeper sites, and other defects, than a few small cells do, and their density may differ.", "film_alone": {"atoms_in_a_cell": {"Ca": 11, "Mg": 11, "O": 66, "Si": 22}, "density_g_per_cm3": 2.88, "r²SCAN_permittivity_at_Γ_as_a_median_of_three_cells": {"static": 7.91, "optical": 2.63}, "gap_at_Γ_eV": {"r²SCAN": 4.8, "r²SCAN+rVV10": 4.7, "PBEsol": 4.13, "HSE06": 5.9, "DD-PBE0": 7.95}}, "definitions": "An energy of solution is that of moving one atom from its own crystal (rhombohedral Bi, relaxed in each semilocal method on a dense mesh), or from the vacuum, to the lowest site found in a cell. Any electrons go to or from the middle of that method's gap. A real contact sets another Fermi level, and each eV higher adds the charge × 1 eV, so a negative energy needn't mean that the metal dissolves. A charge is the whole cell's, and needn't be the guest's oxidation state. Its images are corrected by Kumagai and Oba's scheme. Charges from −1 to +4 were tried. A learned potential relaxed over 100 starts in a cell, in its voids and its bonds, and at each charge r²SCAN relaxed the lowest few and some others. In cell 1 r²SCAN also started from low sites found there for In and Ag. In cell 2 r²SCAN also started from low sites found there for Mo and Au. The guest replaces no atom, so a slow reaction with the film could end lower. A charge has values only if r²SCAN leaves no loose electron, hole or spin in the film in at least half of the cells, though the film's own bonds may take up or give a pair of electrons. A level under 0 or over the gap lies in a band. Two of the film's atoms count as bonded up to 0.33 Å over their covalent radii's sum, unless both are Si, Ge, B or P and they share two or more N, O or C neighbours. A bond is listed as broken or made only if their distance also changes by over 0.5 Å, and a metal's contacts with metals, Si or Ge aren't listed.", "stablest_charge_at_mid-gap": {"r²SCAN": "+3", "r²SCAN+rVV10": "+3", "PBEsol": "+3", "HSE06": "+3", "DD-PBE0": "+3"}, "its_mean_energy_of_solution_eV": {"from_its_crystal": {"r²SCAN": 1.68, "r²SCAN+rVV10": 1.3, "PBEsol": 1.35}, "from_the_free_atom": {"r²SCAN": -0.6, "r²SCAN+rVV10": -1.25, "PBEsol": -1.55, "HSE06": -1.17, "DD-PBE0": -1.74}}, "references'_moments_μB": {"the_free_atom": 3.0}, "mean_charge_levels_over_the_valence_edge_eV": {"r²SCAN": {"+3/+1": 2.72, "+1/0": 2.95, "0/−1": 3.1}, "r²SCAN+rVV10": {"+3/+2": 2.7, "+2/+1": 2.72, "+1/0": 2.94, "0/−1": 3.09}, "PBEsol": {"+3/+1": 2.45, "+1/−1": 2.71}, "HSE06": {"+3/+1": 3.54, "+1/0": 3.8, "0/−1": 3.87}, "DD-PBE0": {"+3/+1": 4.74, "+1/0": 4.95, "0/−1": 5.13}}, "methods_agree_on": {"the_stablest_charge": true, "the_sign_from_its_crystal": true, "the_sign_from_the_free_atom": true}, "by_charge": {"−1": {"mean_from_its_crystal_eV": {"r²SCAN": 3.55, "r²SCAN+rVV10": 3.34, "PBEsol": 3.41}, "mean_from_the_free_atom_eV": {"r²SCAN": 1.27, "r²SCAN+rVV10": 0.79, "PBEsol": 0.51, "HSE06": 1.77, "DD-PBE0": 1.92}, "r²SCAN_lowest_sites": {"cell 1": {"from_its_crystal_eV": 3.41, "charge_correction_in_that_eV": 0.17, "film's_bonds_changed": {"broken": {"Ca–O": 14, "Mg–O": 6, "Si–O": 3}, "made": {"Ca–O": 11, "Mg–O": 9, "Si–O": 2}}, "neighbours_Å": "O 2.27, Si 2.60, O 2.68, Mg 2.90, Ca 3.67", "guest's_Bader_charge_e": 0.07, "cell's_moment_μB": 0, "highest_filled_level": {"over_the_film's_valence_edge_eV": 2.88, "share_on_the_guest": 0.53}, "atoms_within_3.6_Å_of_the_guest_xyz": "O 0.19 -2.26 -0.05; Si -1.45 0.21 2.15; O -0.42 2.64 0.09; Mg 2.18 -1.04 1.59; O 2.91 -0.92 -0.35; Si -0.80 -2.88 -1.20; Si -1.42 2.69 -1.18; O -2.62 1.70 -1.07; O -2.89 0.85 1.65; O -1.70 -1.35 2.74; O 3.10 1.69 0.17; O 0.99 -2.12 2.67; O -0.62 2.37 -2.58; O -2.34 -2.45 -1.09"}, "cell 2": {"from_its_crystal_eV": 3.69, "charge_correction_in_that_eV": 0.27, "film's_bonds_changed": {"broken": {"Ca–O": 1, "Mg–O": 1, "Si–O": 2}, "made": {"Ca–O": 2, "Mg–O": 1}}, "neighbours_Å": "O 2.33, Si 2.51, O 2.57, Mg 3.02, Ca 3.37", "guest's_Bader_charge_e": 0.03, "cell's_moment_μB": 0, "highest_filled_level": {"over_the_film's_valence_edge_eV": 3.02, "share_on_the_guest": 0.5}, "atoms_within_3.6_Å_of_the_guest_xyz": "O 0.52 -1.18 1.94; Si 0.45 1.92 1.56; O 0.04 2.35 -1.05; O 0.12 -2.75 -0.21; Mg -2.41 -0.35 1.78; O -2.48 2.03 -0.55; O 1.52 0.73 -2.85; Si -1.37 2.48 -1.73; Si 2.07 -1.36 2.28; Ca -0.08 -0.69 -3.30; O -3.31 -0.83 -0.01; Mg 2.17 -2.60 -0.50; O -0.95 2.89 1.60; Mg -0.35 -2.97 1.72; O 1.68 2.79 1.13; O -1.44 1.32 -2.90; O 2.96 -1.22 -1.57; O 0.66 1.52 3.16; O 3.15 1.44 -0.97"}}}, "0": {"mean_from_its_crystal_eV": {"r²SCAN": 2.85, "r²SCAN+rVV10": 2.6, "PBEsol": 2.8}, "mean_from_the_free_atom_eV": {"r²SCAN": 0.57, "r²SCAN+rVV10": 0.06, "PBEsol": -0.1, "HSE06": 0.84, "DD-PBE0": 0.77}, "r²SCAN_lowest_sites": {"cell 1": {"from_its_crystal_eV": 2.92, "film's_bonds_changed": {"broken": {"Ca–O": 15, "Mg–O": 6, "Si–O": 3}, "made": {"Ca–O": 10, "Mg–O": 9, "Si–O": 2}}, "neighbours_Å": "O 2.18, O 2.67, Si 2.67, Mg 3.19", "guest's_Bader_charge_e": 0.65, "cell's_moment_μB": 1.0, "guest's_Hirshfeld_moment_μB": 0.63, "highest_filled_level": {"over_the_film's_valence_edge_eV": 1.63, "share_on_the_guest": 0.54}, "lowest_empty_level": {"over_the_film's_valence_edge_eV": 3.09, "share_on_the_guest": 0.54}, "atoms_within_3.6_Å_of_the_guest_xyz": "O 0.20 -2.17 -0.05; O -0.35 2.64 0.19; Si -1.36 0.21 2.29; O 2.76 -0.84 -0.12; O -2.51 1.65 -0.97; Mg 2.35 -1.12 1.84; Si -0.78 -2.87 -1.18; Si -1.35 2.71 -1.09; O -2.74 0.88 1.72; O -0.54 2.37 -2.48; O -2.31 -2.40 -1.04; O -1.67 -1.35 2.83; O 0.98 -2.12 2.68; O 3.11 1.72 0.26"}, "cell 2": {"from_its_crystal_eV": 2.79, "film's_bonds_changed": {"broken": {"Ca–O": 3, "Mg–O": 9, "Si–O": 1}, "made": {"Ca–O": 7, "Mg–O": 11}}, "neighbours_Å": "O 2.35, O 2.49, Mg 3.02", "guest's_Bader_charge_e": 0.08, "cell's_moment_μB": 1.0, "guest's_Hirshfeld_moment_μB": 0.65, "highest_filled_level": {"over_the_film's_valence_edge_eV": 2.46, "share_on_the_guest": 0.51}, "lowest_empty_level": {"over_the_film's_valence_edge_eV": 3.82, "share_on_the_guest": 0.55}, "atoms_within_3.6_Å_of_the_guest_xyz": "O -0.80 -0.35 -2.18; O 0.53 0.82 2.29; Mg 1.88 -2.13 1.02; O 1.24 2.87 -0.22; O -3.13 -0.50 0.19; O 3.05 0.75 -0.78; Mg -0.23 -1.01 3.10; Ca -1.48 2.11 2.17; O 0.56 -3.33 0.25; Mg -1.73 1.36 -2.60; Si -1.28 -1.74 -2.76; O -0.14 2.55 -2.41; O -2.19 -0.59 2.70; O -2.05 -2.73 1.05; Si 2.75 2.31 -0.13"}}}, "+1": {"mean_from_its_crystal_eV": {"r²SCAN": 2.3, "r²SCAN+rVV10": 2.02, "PBEsol": 2.12}, "mean_from_the_free_atom_eV": {"r²SCAN": 0.02, "r²SCAN+rVV10": -0.53, "PBEsol": -0.78, "HSE06": 0.0, "DD-PBE0": -0.21}, "r²SCAN_lowest_sites": {"cell 1": {"from_its_crystal_eV": 2.29, "charge_correction_in_that_eV": 0.16, "film's_bonds_changed": {"broken": {"Ca–O": 7, "Mg–O": 2}, "made": {"Ca–O": 6, "Mg–O": 1}}, "neighbours_Å": "O 2.28, O 2.34, O 2.62, O 2.70, Ca 3.65, Ca 3.71", "guest's_Bader_charge_e": 0.72, "cell's_moment_μB": 0, "highest_filled_level": {"over_the_film's_valence_edge_eV": 2.3, "share_on_the_guest": 0.58}, "lowest_empty_level": {"over_the_film's_valence_edge_eV": 4.22, "share_on_the_guest": 0.43}, "atoms_within_3.6_Å_of_the_guest_xyz": "O 0.22 0.95 -2.06; O -2.00 1.20 0.09; O 2.16 -1.36 -0.60; O 0.82 -1.88 1.75; Si 1.90 -2.47 0.64; O 0.29 0.89 3.12; Si 0.80 2.48 -2.10; Ca -1.70 1.73 2.40; O 1.31 3.13 -0.75; Ca -2.12 1.32 -2.44; O -2.48 -1.76 -1.84; O -3.38 -1.01 0.53; O -1.62 -3.18 0.02; Si -3.53 0.58 0.08"}, "cell 2": {"from_its_crystal_eV": 2.32, "charge_correction_in_that_eV": 0.13, "film's_bonds_changed": {"broken": {"Ca–O": 1, "Mg–O": 1, "Si–O": 2}, "made": {"Ca–O": 2, "Mg–O": 2}}, "neighbours_Å": "O 2.20, O 2.29, O 2.57, O 2.68, Si 2.73, Ca 3.31", "guest's_Bader_charge_e": 1.34, "cell's_moment_μB": 0, "highest_filled_level": {"over_the_film's_valence_edge_eV": 0.46, "share_on_the_guest": 0.28}, "lowest_empty_level": {"over_the_film's_valence_edge_eV": 3.72, "share_on_the_guest": 0.36}, "atoms_within_3.6_Å_of_the_guest_xyz": "O -1.20 0.89 1.61; O -0.68 -2.17 0.24; O -0.45 2.44 -0.67; O 2.32 -0.80 -1.06; Si 1.49 -0.74 2.16; O 0.99 0.91 -2.54; Si -0.41 2.26 2.06; Si 2.43 0.60 -1.85; O 2.61 1.78 -0.64; O 0.95 2.79 1.47; Ca -0.76 -0.30 -3.21; O 1.94 -2.21 1.67; Si -1.31 -2.94 -1.06; Mg 2.29 -2.55 -0.23; Si -1.86 2.74 -1.31; Mg -1.02 -2.72 2.12"}}}, "+2": {"mean_from_its_crystal_eV": {"r²SCAN": 1.99, "r²SCAN+rVV10": 1.65, "PBEsol": 1.82}, "mean_from_the_free_atom_eV": {"r²SCAN": -0.29, "r²SCAN+rVV10": -0.9, "PBEsol": -1.08, "HSE06": -0.52, "DD-PBE0": -0.88}, "r²SCAN_lowest_sites": {"cell 1": {"from_its_crystal_eV": 1.77, "charge_correction_in_that_eV": 0.57, "film's_bonds_changed": {"broken": {"Ca–O": 3, "Mg–O": 2}, "made": {"Ca–O": 1, "Mg–O": 3}}, "neighbours_Å": "O 2.33, O 2.37, O 2.52, O 2.72", "guest's_Bader_charge_e": 1.41, "cell's_moment_μB": 1.0, "guest's_Hirshfeld_moment_μB": 0.66, "highest_filled_level": {"over_the_film's_valence_edge_eV": 1.73, "share_on_the_guest": 0.57}, "lowest_empty_level": {"over_the_film's_valence_edge_eV": 3.25, "share_on_the_guest": 0.56}, "atoms_within_3.6_Å_of_the_guest_xyz": "O 1.84 0.19 1.41; O -0.46 -1.77 -1.50; O -1.22 1.93 -1.07; O 1.35 -2.23 0.76; O -0.43 2.21 1.68; O -1.47 -0.66 2.61; Si 2.50 -1.31 1.51; Mg 2.12 2.13 1.21; Si -1.74 -1.38 -2.40; O 1.28 3.01 -0.41; Mg 1.15 -2.90 -1.11; Si -0.19 3.19 -1.01; O -3.25 0.42 0.88; Si -2.84 -0.81 1.80; O -1.50 0.11 -3.12; O 2.32 -0.73 -2.63; O -3.06 -1.06 -1.53"}, "cell 2": {"from_its_crystal_eV": 2.21, "charge_correction_in_that_eV": 0.62, "film's_bonds_changed": {"broken": {"Ca–O": 2, "Mg–O": 6, "Si–O": 2}, "made": {"Ca–O": 3, "Mg–O": 8, "Si–O": 1}}, "neighbours_Å": "O 2.14, O 2.26, O 2.67, O 2.73", "guest's_Bader_charge_e": 1.42, "cell's_moment_μB": 1.0, "guest's_Hirshfeld_moment_μB": 0.65, "highest_filled_level": {"over_the_film's_valence_edge_eV": 1.71, "share_on_the_guest": 0.57}, "lowest_empty_level": {"over_the_film's_valence_edge_eV": 3.26, "share_on_the_guest": 0.55}, "atoms_within_3.6_Å_of_the_guest_xyz": "O 0.26 -1.36 1.63; O 2.20 0.51 -0.08; O -2.29 -1.37 -0.03; O -0.10 1.17 -2.47; O -2.50 0.92 1.41; O 1.51 1.58 2.12; O -0.45 -1.72 -2.54; Si -0.71 -0.18 -3.13; Si 2.75 1.43 1.11; Si -3.04 -0.57 1.14; O -0.36 3.34 -0.31; Mg -2.24 2.69 0.36; Mg 3.03 0.05 -1.84"}}}, "+3": {"mean_from_its_crystal_eV": {"r²SCAN": 1.68, "r²SCAN+rVV10": 1.3, "PBEsol": 1.35}, "mean_from_the_free_atom_eV": {"r²SCAN": -0.6, "r²SCAN+rVV10": -1.25, "PBEsol": -1.55, "HSE06": -1.17, "DD-PBE0": -1.74}, "r²SCAN_lowest_sites": {"cell 1": {"from_its_crystal_eV": 1.53, "charge_correction_in_that_eV": 1.54, "film's_bonds_changed": {"broken": {"Ca–O": 7, "Mg–O": 2}, "made": {"Ca–O": 6, "Mg–O": 1}}, "neighbours_Å": "O 2.12, O 2.13, O 2.14", "guest's_Bader_charge_e": 1.98, "cell's_moment_μB": 0, "lowest_empty_level": {"over_the_film's_valence_edge_eV": 3.17, "share_on_the_guest": 0.45}, "atoms_within_3.6_Å_of_the_guest_xyz": "O 0.06 -1.07 -1.82; O 0.22 1.99 -0.73; O 2.11 0.21 -0.24; O 1.79 -1.00 1.90; O -1.83 -2.17 -0.22; O -1.92 1.00 -1.98; Si -1.23 2.33 -1.40; Si 2.75 -1.04 0.57; O -2.43 -1.07 2.00; Ca -2.25 -1.29 -2.28; O 2.51 -2.44 -0.21; Si -3.10 -1.58 0.56; Si 1.11 -1.78 -2.83"}, "cell 2": {"from_its_crystal_eV": 1.82, "charge_correction_in_that_eV": 1.12, "film's_bonds_changed": {"broken": {"Ca–O": 12, "Mg–O": 8, "Si–O": 4}, "made": {"Ca–O": 15, "Mg–O": 12, "Si–O": 3}}, "neighbours_Å": "O 2.22, O 2.34, O 2.36, O 2.45, O 2.52, O 2.68", "guest's_Bader_charge_e": 2.03, "cell's_moment_μB": 0, "highest_filled_level": {"over_the_film's_valence_edge_eV": -1.01, "share_on_the_guest": 0.09}, "lowest_empty_level": {"over_the_film's_valence_edge_eV": 3.32, "share_on_the_guest": 0.48}, "atoms_within_3.6_Å_of_the_guest_xyz": "O 1.81 -0.94 -0.88; O 1.59 1.58 0.67; O -1.11 -1.84 0.97; O 0.67 1.61 -1.72; O -2.42 0.35 0.59; O -1.66 -0.61 -2.01; O -0.31 1.23 2.56; Si 1.79 2.29 -0.77; O -0.92 2.89 0.17; Si -2.64 -1.21 0.91; Mg -1.97 1.89 1.58; O 1.97 -1.89 1.79; Mg -1.06 2.60 -1.76; Ca 3.41 0.19 0.75; Si 2.30 -1.12 -2.42"}}}}, "charges_with_no_value": {"+4": "In r²SCAN a hole lies in the film, or in a new bond between its anions, in most or all of the cells."}, "run_times": ["the guest's starting places, by geometry alone, 2 runs: 8 to 10 s each on 4 vCPUs (AMD EPYC 9755).", "relaxations with a learned potential, and not DFT, 24 runs (111 atoms): 6 to 39 s each on one shared H100.", "relaxations at each charge, in r²SCAN at the searches' cutoff, in our DFT code, 2 runs (111 atoms): 155 to 190 s each on one H100.", "relaxations at each charge, in r²SCAN at the searches' cutoff, in our DFT code, 11 runs (111 atoms): 98 to 1,386 s each on 4 vCPUs (AMD EPYC 9755).", "single points in r²SCAN, then r²SCAN+rVV10, then PBEsol, with the search for lower states, in our DFT code, 12 runs (110 to 111 atoms): 50 to 343 s each on 8 vCPUs (AMD EPYC, AMD EPYC 9755, Intel Xeon).", "single points in HSE06, then DD-PBE0, with the search for lower states, in our DFT code, 2 runs (110 atoms): 20 to 23 s each on one H200.", "relaxations of the film with the guest taken out, in r²SCAN at the searches' cutoff, in our DFT code, 3 runs (110 atoms): 299 to 647 s each on 4 vCPUs (AMD EPYC 9755).", "single points in r²SCAN, with the search for lower states, in our DFT code, 3 runs (110 atoms): 125 to 221 s each on 8 vCPUs (AMD EPYC 9755).", "single points in HSE06, then DD-PBE0, with the search for lower states, in our DFT code, 10 runs (111 atoms): 16 to 47 s each on one H100.", "the free atom in r²SCAN, in our DFT code (1 atoms): 50 s on 8 vCPUs (AMD EPYC).", "the free atom in r²SCAN+rVV10, in our DFT code (1 atoms): 84 s on 8 vCPUs (AMD EPYC).", "the free atom in PBEsol, in our DFT code (1 atoms): 26 s on 8 vCPUs (AMD EPYC).", "the free atom in HSE06, in our DFT code (1 atoms): 40 s on 8 vCPUs (AMD EPYC).", "the free atom in DD-PBE0, in our DFT code (1 atoms): 32 s on 8 vCPUs (AMD EPYC 9755).", "the guest's own crystal, relaxed in r²SCAN, in our DFT code (2 atoms): 26 s on 8 vCPUs (AMD EPYC).", "the guest's own crystal, relaxed in r²SCAN+rVV10, in our DFT code (2 atoms): 35 s on 8 vCPUs (AMD EPYC).", "the guest's own crystal, relaxed in PBEsol, in our DFT code (2 atoms): 16 s on 8 vCPUs (AMD EPYC)."]}